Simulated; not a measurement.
{"formula": "C9H13NO3", "space_group": "P-1", "property": "spin–orbit splittings at the band edges", "method": {"name": "r²SCAN with spin–orbit coupling", "program": "dft", "known_error": "In our tests on 11 semiconductors with no atom heavier than tellurium, r²SCAN's split-off energies were typically 5% under the measured ones (in Carrier and Wei, arXiv:cond-mat/0403409), while its gaps are usually too narrow, and its spin splittings have had only one test against measurement (Sakano et al., arXiv:1205.3005)."}, "notes": ["The bands, and so the gap, were made self-consistent with spin–orbit coupling, with no atom moved.", "The crystal has an inversion, which with time reversal keeps every level twofold, so no band's spins are split.", "Coordinates of k are in the reciprocal axes of the conventional cell.", "The remaining notes are on the crystal's structure and ground state.", "In a crystal of molecules, the gap in r²SCAN+rVV10 was typically 35 to 45% narrower than by G₀W₀ in our tests."], "values": {"r²SCAN_gap_without_the_coupling_eV": 4.9, "r²SCAN_gap_with_the_coupling_eV": 4.9, "valence_top_at": "zone-boundary point k = (0, 0.5, 0)", "conduction_bottom_at": "zone-boundary point k = (0.5, 0.5, 0)", "valence_spin_splitting_meV": 0, "valence_spin_splitting_coefficient_α_eV_Å": 0, "conduction_spin_splitting_meV": 0, "conduction_spin_splitting_coefficient_α_eV_Å": 0}, "structure": {"cell": {"a": 6.986, "b": 7.34, "c": 8.619, "alpha": 80.93, "beta": 77.67, "gamma": 69.2}, "sites": [["C", "2i", 0.0416, 0.0589, 0.3003], ["C", "2i", 0.0934, 0.3322, 0.8095], ["C", "2i", 0.1449, 0.6017, 0.1761], ["C", "2i", 0.1811, 0.7995, 0.134], ["C", "2i", 0.1776, 0.1376, 0.7313], ["C", "2i", 0.218, 0.4933, 0.33], ["C", "2i", 0.2691, 0.0362, 0.2454], ["C", "2i", 0.3655, 0.8365, 0.1761], ["C", "2i", 0.4472, 0.3791, 0.3071], ["H", "2i", 0.1326, 0.3058, 0.9292], ["H", "2i", 0.1357, 0.3889, 0.3786], ["H", "2i", 0.1601, 0.441, 0.7428], ["H", "2i", 0.1712, 0.8431, 0.0077], ["H", "2i", 0.1814, 0.5915, 0.4236], ["H", "2i", 0.2236, 0.5098, 0.078], ["H", "2i", 0.2238, 0.1571, 0.6021], ["H", "2i", 0.2817, 0.1582, 0.1571], ["H", "2i", 0.3097, 0.0307, 0.7803], ["H", "2i", 0.3368, 0.0452, 0.3458], ["H", "2i", 0.3293, 0.7639, 0.5815], ["H", "2i", 0.4347, 0.7262, 0.267], ["H", "2i", 0.4865, 0.8323, 0.0721], ["O", "2i", 0.0839, 0.8212, 0.6077], ["O", "2i", 0.4392, 0.6397, 0.822], ["O", "2i", 0.4862, 0.7045, 0.5568], ["N", "2i", -0.001, 0.0706, 0.7677]], "relaxed_in": "r²SCAN+rVV10", "starting_structure": "a measured one from the Crystallography Open Database"}, "ground_state": {"method": "r²SCAN+rVV10", "program": "dft", "energy_above_hull_meV_per_atom": 120, "magnetic_order": "none"}, "notes_on_the_results": {"notes": ["Without the coupling, neither edge is a threefold level that lies clear of the other bands, so no split-off energy is given.", "The remaining notes are on the crystal's structure and ground state.", "Its volume ends 8% smaller than in the measured structure from which it began. The calculation leaves out thermal and zero-point expansion."]}, "run_times": {"this_property": ["r²SCAN single point, 2 runs (52 atoms): 10 s (36 k-points) and 23 s (100 k-points) on 16 vCPUs (Intel Xeon).", "r²SCAN single point with band energies, 3 runs (52 atoms, 36 k-points): from 11 s (bands at 15 k-points) to 28 s (bands at 117 k-points) on 16 vCPUs (Intel Xeon), summing to 59 s.", "r²SCAN+SOC single point with band energies (52 atoms, 36 k-points, with a search for the band edges over many further k-points): 29 s on 16 vCPUs (Intel Xeon).", "Together these used 32 vCPU-minutes."]}}